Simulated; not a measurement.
{"fragment": "CH3C(N)NH2", "formula": "C2H5N2", "face": "Co(0001)", "about": "Part of a network of reactions for the thermal atomic layer deposition of Co on itself. The slab was cut from the crystal at rev-vdW-DF2's lattice (a = 2.478, c = 4.003 Å), and is 6.0 Å thick, with its lowest 50% of atoms held. It's a magnet in rev-vdW-DF2, with up to 1.7 μB on an atom, and the learned potentials that proposed its structures take no spin. In rev-vdW-DF2's tests of this slab with Cl, CO and an adatom, a finer k-mesh than the energies' moved an energy of adsorption by up to 0.02 eV (1.2%), a wider cell (where the site was the same) by 0.01 eV (0.7%), and more held layers by 0.02 eV (0.9%), where the percentages are of those energies' mean size. r²SCAN+rVV10 makes the clean slab a stronger magnet than rev-vdW-DF2 does (1.80 μB an atom against 1.67), and can stand apart on it: counted from CH₄ and H₂, it puts a C atom 0.67 eV higher, against at most 0.13 on the pure metals without spin.", "method": "Plane-wave PAW DFT. rev-vdW-DF2 made the structures and vibrations, from starts that learned potentials proposed, and r²SCAN+rVV10, optB88-vdW and RPBE are single points on those structures. optB88-vdW is close kin to rev-vdW-DF2, so their agreement shows little, and RPBE has no dispersion, so it binds large fragments too weakly. A star marks what is adsorbed. Each fragment is alone in its cell on a clean face, where a film that grows is crowded and rough. Energies are electronic, with no zero-point energy unless they say so. The slab is Co64, with its lowest 32 atoms held, in a cell of 0.85 nm² by 22.5 Å, with a dipole correction. Its k-mesh is 2×2 shifted for structures and 3×3 shifted for energies, which are extrapolated from a Gaussian smearing of 0.2 eV. Each energy had a search for lower electronic states. rev-vdW-DF2's also tested for a magnet, and the other methods have spin only where it found one. Free molecules and solids were relaxed in rev-vdW-DF2 too, in cells and meshes of their own, and each method has one cutoff for them and the slab. Atoms count as bonded within 1.22 times the sum of their covalent radii plus 0.1 Å, and hollows of different stacking aren't told apart. Wavenumbers are with the slab held still, so by the reduced mass the stretch of a bond to one of its atoms is too low, by up to about half where that atom is much the lighter.", "search": "The learned potential PET-MAD relaxed 112 starts, which were made by docking it at random sites. It then tried 64 changes to the lowest. Another learned potential relaxed 144 more starts. DFT relaxed 5 of the proposed structures.", "known_errors": ["Against 9 binding energies of H, O and small molecules on Ru, Rh and Ir, derived from measurements, the mean absolute error was 0.33 eV (29% of the mean size) in rev-vdW-DF2, 0.49 (43%) in r²SCAN+rVV10, 0.33 (29%) in optB88-vdW and 0.29 (25%) in RPBE. In rev-vdW-DF2, all of them were too strong. RPBE's error is mostly that of NH₃ and two alkanes, which it binds too weakly or not at all. In rev-vdW-DF2, 7 differences between them of over 0.2 eV (0.61 on average) were 25% off, and 100% had the right sign. So rev-vdW-DF2 missed our pass mark (0.2 eV and 25%, with differences under 50% off and 85% right in sign). Trends between faces are barely tested. No measured case had a halogen, a precursor or a large ligand, or was on Mo or a compound.", "A random 75 early fragments were searched again, about three times as hard and from another seed. In rev-vdW-DF2 that found a state over 0.1 eV lower (3% of a mean formation energy) in 6 of them, by at most 0.8 eV. The larger ones among them had had about 50 to 65 starts on PET-MAD, where later ones have 112."], "formation_energy_eV": {"reaction": "2 CH4(g) + 2 NH3(g) → CH3C(N)NH2* + 4.5 H2(g)", "rev-vdW-DF2": 1.25, "r²SCAN+rVV10": 1.49, "optB88-vdW": 1.2, "RPBE": 2.63, "range": "1.43 eV, 87% of their mean size (0.29 eV without RPBE)", "signs": "agree"}, "in_rev-vdW-DF2": {"bonded": "N to 3 Co", "bonds_to_the_slab_Å": {"N6–Co(s)": [1.9, 1.92, 1.99]}, "own_bonds_Å": {"C1–H2": 1.1, "C1–H3": 1.1, "C1–H4": 1.1, "C1–C5": 1.5, "C5–N6": 1.32, "C5–N7": 1.35, "N7–H8": 1.02, "N7–H9": 1.01}, "bader_charge_e": -0.36, "bader_charges_e": {"C1": 0.02, "H2": 0.05, "H3": 0.01, "H4": 0.04, "C5": 1.06, "N6": -1.23, "N7": -1.13, "H8": 0.41, "H9": 0.4}, "work_function_eV": {"clean": 5.21, "with_it": 3.63}, "d_band_centre_of_the_bonded_atoms_when_clean_eV": -1.39, "moment_of_the_cell_μB": {"clean": 106.89, "with_it": 106.2}, "largest_move_of_a_slab_atom_Å": 0.1, "wavenumbers_cm-1": "47 62 81 89 227 256 269 348 473 505 609 620 879 985 1005 1102 1342 1361 1404 1424 1483 1575 2937 2999 3029 3352 3564", "poses_and_their_eV_above_it_on_the_structures_mesh": [["N to 3 Co", 0.0], ["N to 3 Co", 0.05], ["C to 1 Co; N to 3 Co; N to 1 Co", 0.07], ["C to 1 Co; N to 3 Co; N to 1 Co", 0.12]], "structure_Å": "C1 0.00 0.00 3.43; H2 0.78 0.45 2.79; H3 -0.23 0.68 4.26; H4 0.40 -0.94 3.84; C5 -1.22 -0.30 2.60; N6 -1.14 -0.55 1.31; N7 -2.40 -0.40 3.24; H8 -3.24 -0.58 2.68; H9 -2.50 -0.09 4.20; Co(s) -2.40 -1.20 0.05; Co(s) 0.17 -1.20 0.07; Co(s) -1.11 0.99 0.05"}, "run_times": ["a search for a fragment's poses with the learned potential PET-MAD (73 atoms): 621 s on 16 vCPUs (Intel Xeon).", "relaxations with a learned potential, and not DFT (73 atoms): 11 s on one shared H100.", "rev-vdW-DF2 relaxation of a slab, 6 runs (64 to 73 atoms): 82 to 483 s each on 16 vCPUs (AMD EPYC, Intel Xeon).", "rev-vdW-DF2 single point on a slab, with a search for lower electronic states, 3 runs (64 to 73 atoms): 138 to 294 s each on 16 vCPUs (Intel Xeon).", "r²SCAN+rVV10 single point on a slab, with a search for lower electronic states, 2 runs (64 to 73 atoms): 241 to 323 s each on 16 vCPUs (AMD EPYC).", "optB88-vdW single point on a slab, with a search for lower electronic states, 2 runs (64 to 73 atoms): 160 to 277 s each on 16 vCPUs (AMD EPYC, Intel Xeon).", "RPBE single point on a slab, with a search for lower electronic states, 2 runs (64 to 73 atoms): 124 s each on 16 vCPUs (AMD EPYC).", "rev-vdW-DF2 force constants of an adsorbate by finite differences in the DFT code, 2 runs (73 atoms): 567 to 857 s each on 16 vCPUs (AMD EPYC)."]}